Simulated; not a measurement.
{"formula": "Ca2FeNi3P4", "space_group": "P-4m2", "property": "magnetocrystalline anisotropy and orbital moments", "method": {"name": "r²SCAN with spin–orbit coupling, in the projected form, by second variation, summed by tetrahedra", "program": "dft", "known_error": "On 20 ferromagnetic metals in our tests, given their measured structures and orders, it had the measured easy direction for 16 and the anisotropy constant within a factor of two for 10, but another order can reverse its sign. r²SCAN has no unique form for spins that can tilt. On 60 random magnets with small cells, in the DFT code but with smearing, older PAW data and coarser k-meshes, the spin–orbit part in its multicollinear form, which we trust less, differed from the projected form's by a median of 21%, and had the other sign for 6. In the projected form, second variation came within 10% of self-consistent runs for 56 of the 58 of those that had both."}, "notes": ["In the calculated order, spins are opposed in all of the Fe–Fe pairs at 3.95 Å and in none at 5.59 Å. The real crystal's pattern can be another.", "The anisotropy is for 0 K, and includes the dipolar energy. We haven't tested the orbital moments against measurements.", "The remaining notes are on the crystal's structure and ground state.", "r²SCAN puts the magnetic metals Cr, Fe and Co too low in energy beside many of their compounds, so one that has been made can seem unstable, most of all where that element is among its competing phases.", "r²SCAN can give a metal moments that are too large, or that the real one lacks, and can choose the wrong order."], "values": {"anisotropy_constant_MJ_per_m3": -0.75, "anisotropy_energy_meV_per_magnetic_atom": -0.68, "easy_plane_at_right_angles_to": "c", "direction_is_clear_of_the_k_point_error": true, "orbital_moments_μB": {"spins along c": {"Fe": 0.029}, "spins along a": {"Fe": 0.058}}}, "structure": {"cell": {"a": 3.95, "c": 9.335}, "sites": [["Ca", "2g", 0, 0.5, 0.2571], ["Fe", "1a", 0, 0, 0], ["Ni", "1b", 0.5, 0.5, 0], ["Ni", "2g", 0, 0.5, 0.6157], ["P", "1c", 0.5, 0.5, 0.5], ["P", "1d", 0, 0, 0.5], ["P", "2g", 0, 0.5, 0.8665]], "relaxed_in": "r²SCAN", "starting_structure": "a calculated one from the Alexandria database"}, "ground_state": {"method": "r²SCAN", "program": "dft", "energy_above_hull_meV_per_atom": 39, "magnetic_order": "antiferromagnetic"}, "notes_on_the_results": {"notes": ["Spin–orbit coupling is added to the collinear state by second variation. In r²SCAN the spin moments within atomic spheres are Fe ±2.63 μB.", "The spins lie in the plane at right angles to c. Along c they cost 0.68 meV per magnetic atom more, so K = −0.75 MJ/m³, to within about 0.02 from the k-points and how they are summed.", "In meV per magnetic atom, the energy along a less that along c is made of −0.64 from spin–orbit coupling in second variation with smearing, −0.04 from removing the smearing and +0.01 from the dipolar fields between the atoms (without a sample's shape). Half the change in each element's spin–orbit energy is Ca +0.00, Fe −0.51, Ni −0.15, P +0.01. That splits what two elements cause together equally between them, and would add up to the first part if second order were exact.", "Orbital moments are means over a site's atoms, projected on orthogonalised (Löwdin) atomic orbitals, in second variation, and positive where parallel to the atom's spin.", "The dipolar part is summed over the spin density of the run without spin–orbit coupling. It leaves out each atom's field on itself, taking an atom to be all the points that lie nearest to it.", "In its projected form, r²SCAN sees the spin density only along the direction that is being tested, so a tilt of the spins away from that direction has no exchange field.", "The finest k-mesh has 1,176 points. The directions' energies are summed on it by tetrahedra, which have no smearing but converge more slowly with the k-mesh. The density, the spin and orbital moments and the elements' shares have a Gaussian smearing of 0.1 eV. The PAW data and the cutoff, of 561 eV, are the defaults of the DFT code."]}, "run_times": {"this_property": ["r²SCAN single point (20 atoms, 147 k-points, spin-polarised): 70 s on 4 vCPUs (Intel Xeon).", "NumPy and SciPy, dipolar sum over the spin density: 15 s on 4 vCPUs (Intel Xeon).", "r²SCAN single point with force-theorem magnetic anisotropy, continued from the converged state (20 atoms, 147 k-points, 1,176-point k-mesh for the non-self-consistent bands, spin-polarised): 12 min on 4 vCPUs (Intel Xeon).", "Together these used 52 vCPU-minutes."]}}